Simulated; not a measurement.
{"formula": "Sr5Ag5Zn2", "space_group": "C2/m", "property": "optical response and colour of a metal", "method": {"name": "r²SCAN", "program": "dft", "known_error": "In our tests on 21 metals, its reflectance near 633 nm missed the measured one by 4 percentage points in the median, but by 19 to 28 in copper, TiN and AuAl₂, and in an earlier test by 38 in VN."}, "notes": ["The spectrum is that of independent particles, without local fields or spin–orbit coupling. The free electrons' damping isn't calculated, but taken as 0.1 eV. The transitions between bands are smeared by 0.1 eV, and their lifetimes, which would smooth peaks and dips, are left out.", "A reflectance is a flat surface's at normal incidence, and the colour is that of its mirror reflection in daylight. They and ε are means over polarisations. The film is free-standing and has that mean ε, and the sunlight is AM1.5G. The sphere is far smaller than the wavelength, and a value for a range is a mean over photon energy.", "r²SCAN puts the filled d bands of Ag too high, so any transitions from them begin too low, in a true metal by some tenths of an eV.", "The lowest plasmon is taken as the first energy at which ε₁ rises through zero with an ε₂ under 2, or under 5 if that zero is sharp. The strongest peak of energy loss can lie far higher."], "structure": {"cell": {"a": 16.442, "b": 4.449, "c": 12.515, "beta": 130.99}, "sites": [["Sr", "2a", 0, 0, 0], ["Sr", "4i", 0.106, 0, 0.4168], ["Sr", "4i", 0.2009, 0, 0.8254], ["Ag", "2d", 0, 0.5, 0.5], ["Ag", "4i", 0.2628, 0, 0.3305], ["Ag", "4i", 0.4466, 0, 0.1555], ["Zn", "4i", 0.3507, 0, 0.7381]], "relaxed_in": "r²SCAN", "starting_structure": "a calculated one from the Alexandria database"}, "values": {"unscreened_plasma_energy_of_free_electrons_eV": 3.5, "least_unscreened_plasma_energy_over_polarisations_eV": 3.32, "polarisation_of_plasmon_and_onset": "none, as they are those of the mean ε", "lowest_plasmon_eV": 4.52, "interband_onset_eV": null, "width_of_clear_window_above_plasmon_eV": 0.0, "reflectance_percent": {"450 nm": 63, "550 nm": 66, "633 nm": 67, "650 nm": 67}, "permittivity_at_633_nm": {"ε1": -9.9, "ε2": 10}, "interband_ε2": {"0.5 eV": 80, "0.75 eV": 49, "1 eV": 31, "1.25 eV": 21, "1.5 eV": 15, "2 eV": 9.5, "3 eV": 3.9, "5 eV": 2.4}, "plasmonic_quality_−ε1/ε2_at_633_nm": 0.98, "colour_CIELAB": {"L*": 85, "a*": 0, "b*": 3, "C*": 3}, "sunlight_absorbed_by_an_opaque_piece_percent": 31, "daylight_through_a_10_nm_film_percent": 43, "width_of_hyperbolic_range_eV": 0.0, "absorption_of_a_small_sphere_in_water_um2_per_um3": {"400 to 700 nm": 36, "700 to 1350 nm": 5.9}, "mean_interband_ε2_from_800_to_2500_nm": 36}, "ground_state": {"method": "r²SCAN", "program": "dft", "energy_above_hull_meV_per_atom": 47, "magnetic_order": "none"}, "notes_on_the_results": {"notes": ["The free electrons' plasma energy is 3.50 eV (3.6 at 8° from a, 3.5 along b and 3.3 nearly perpendicular to the ab plane). With the transitions between bands, the lowest plasmon lies at 4.52 eV, where the mean ε₁ rises through zero and ε₂, with the free electrons' part, is 1.8.", "Up to 8 eV, the mean ε₂ of the transitions between bands has a local peak of 3.1 at 5.6 eV. It is already over 1 at 0.3 eV, the lowest energy that is looked at, so no onset is given. It is over 1 at the plasmon, so no clear window, in which it would stay under 1, opens there.", "At 633 nm, by axis, ε is −13 + 9.4i at 26° from a, −11 + 12i along b and −5.8 + 8.6i at 15° from c. Depending on the polarisation, the reflectance runs from 58 to 75%, a contrast of 17 points.", "Between 0.5 and 5 eV, a small sphere of it in water absorbs with its most prominent peak at 3.47 eV, where its cross-section for each volume is 143 μm² per μm³ and ε is −3.1 + 1.8i for the polarisation that absorbs most. The sphere's plasmon needs ε₁ near −3.5 and a small ε₂.", "From 5.58 eV to 6.44 eV, ε₁ is negative for one polarisation and positive for another, and that is the widest of several such stretches. But to count as hyperbolic it has to be larger in size than ε₂ in both, and no such range is 0.05 eV wide. Within that stretch it comes nearest at 5.92 eV, where ε is −0.44 + 2.6i at 28° from a and 0.49 + 2.8i at 13° from c."]}, "run_times": {"this_property": ["r²SCAN single point with independent-particle optics (12 atoms, 180 k-points, 90-point k-mesh for the optics, 205 bands, k·p interpolation between the k-points): 67 s on 16 vCPUs (Intel Xeon)."]}}